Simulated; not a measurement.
{"formula": "Cu2MgRh4S8", "space_group": "R-3m", "property": "Bader charges", "method": {"name": "r²SCAN, with Bader's analysis of the density", "program": "our DFT code", "known_error": "In our tests on over 100 crystals, our DFT code's and VASP's mean charges of an element differed by 0.01 e in the median, and by about 0.3 e at most, in perchlorates, where our DFT code's match a calculation with all the electrons."}, "notes": ["Sites are numbered by element in the order of the structure's list, and are given only where an element's atoms differ by 0.05 e or more.", "A Bader charge is not an oxidation state: in a salt it's usually smaller, and in an alloy it also counts how the atoms share the space.", "Our own script averages the atoms' charges, and gives any maximum of the density on a bond between two like atoms of a non-metal or metalloid to those atoms.", "The remaining notes are on the crystal's structure and ground state.", "r²SCAN puts Cu's and Ag's filled d levels too high, so such a compound's gap is typically 0.6 to 1.1 eV too narrow, and can close."], "caution": "The crystal's structure or ground state is in some doubt; see the notes after the results.", "structure": {"cell": {"a": 6.958, "c": 17.733}, "sites": [["Cu", "6c", 0, 0, 0.1402], ["Mg", "3a", 0, 0, 0], ["Rh", "3b", 0, 0, 0.5], ["Rh", "9e", 0.5, 0, 0], ["S", "6c", 0, 0, 0.2643], ["S", "18h", 0.1533, 0.8467, 0.5861]], "relaxed_in": "r²SCAN", "starting_structure": "a calculated one from the Materials Project"}, "values": {"mean_charges_e": {"Cu": 0.46, "Mg": 1.69, "Rh": 0.63, "S": -0.64}, "charges_of_unlike_sites_e": {"S1": -0.53, "S2": -0.68}, "mean_basin_volumes_Å3": {"Cu": 14.6, "Mg": 5.4, "Rh": 13.9, "S": 19.7}}, "ground_state": {"method": "r²SCAN", "program": "our DFT code", "energy_above_hull_meV_per_atom": 59, "magnetic_order": "none"}, "notes_on_the_results": {"notes": ["The remaining notes are on the crystal's structure and ground state.", "Learned potentials relaxed some other structures of this formula and put them higher, and DFT didn't calculate them, so one may still be lower."]}, "run_times": {"this_property": ["Our DFT code, r²SCAN single point with Bader charges (15 atoms, 196 k-points): 30 s on 4 vCPUs (AMD EPYC)."]}}